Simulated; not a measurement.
{"formula": "Cu4Si", "space_group": "I4/m", "property": "surface energy and work function", "of": {"face": "(1 0 1)", "termination": "Cu, with Cu at 0.59 Å and Si at 1.20 Å beneath it as cut"}, "method": {"name": "r²SCAN on a slab", "program": "dft", "known_error": "In our r²SCAN tests, work functions were 0.2 eV too low on average and up to 0.7 (37 faces of 16 crystals), and five elements' mean surface energies within 21% of measurement; compounds' are untested."}, "notes": ["The surface stress is rough: in our test on one face of a metal, it went from 0.8 to 1.9 N/m with the mesh and the thickness.", "The cut breaks 47.7 Cu–Cu (2.50 to 2.56 Å) and 21.2 Cu–Si (2.56 Å) bonds per nm², for the two new faces together.", "The slab is bare and stoichiometric. A learned potential (PET-OMat) chose its cut and starting positions, from which r²SCAN relaxed it. A reconstruction may have been missed, and no other thickness was tried."], "values": {"surface_energy_J_per_m2": 1.62, "work_function_eV": 4.34, "tensile_surface_stress_averaged_over_directions_N_per_m": 1.5, "outer_atoms_move_out_from_slab_middle_A": {"Cu": -0.2}}, "structure": {"cell": {"a": 5.626, "c": 3.653}, "sites": [["Cu", "8h", 0.1988, 0.3923, 0], ["Si", "2a", 0, 0, 0]], "relaxed_in": "r²SCAN", "starting_structure": "a calculated one from the Alexandria database", "slab": {"atoms": 25, "thickness_A": 15.3, "surface_cell": {"a": 4.38, "b": 4.38, "gamma": 80.0}}}, "ground_state": {"method": "r²SCAN", "program": "dft", "energy_above_hull_meV_per_atom": 32, "magnetic_order": "none"}, "notes_on_the_results": {"notes": ["The remaining notes are on the crystal's structure and ground state.", "The crystal lies 32 meV per atom above another structure of this formula, one from our own calculations in space group P2_13."]}, "run_times": {"this_property": ["The learned potential PET-OMat, first guess at the structure, which DFT may not use (5 atoms): 11 s on 4 vCPUs (AMD EPYC).", "The learned potential PET-OMat, screening and relaxations of candidate slabs, 3 runs (at most 112 atoms): from 32 s (1 face) to 2.8 min (15 faces) on 16 vCPUs (AMD EPYC), summing to 4.1 min.", "r²SCAN relaxation in a fixed cell, 4 runs (cell with vacuum, 4 steps): from 31 s (30 atoms, 54 k-points) to 57 s (40 atoms, 54 k-points) on 16 vCPUs (AMD EPYC), summing to 2.6 min.", "r²SCAN single point, 5 runs: from 34 s (10 atoms, 1,768 k-points) to 65 s (40 atoms, 104 k-points, cell with vacuum) on 16 vCPUs (AMD EPYC), summing to 4.2 min.", "r²SCAN single point, 3 runs (5 atoms): from 55 s (3,718 k-points) to 87 s (3,825 k-points) on 4 vCPUs (AMD EPYC), summing to 3.7 min.", "Together these used 3.1 vCPU-hours.", "These runs were for 4 cuts of its faces together."]}}